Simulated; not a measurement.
{"what": "The passage of one N atom through monolayer h-BN with a six-atom hole (one ring).", "series": ["Non-metal atoms through monolayer h-BN with a six-atom hole (one ring) (the atom changes)", "N atoms through openings in monolayer h-BN (the opening changes)", "N atoms through sheets with a six-atom hole (one ring) (the sheet changes)"], "method": "Plane-wave PAW DFT in VASP 6.6.1, with Gaussian smearing of 0.01 eV, and a correction of the energy for the cell's dipole. Structures, and every value that names no other method, are from r²SCAN+rVV10 on Γ alone, at its own lattice constant. Structures, paths and vibrations are on quicker settings (450 eV, coarser grids and softer datasets), and the values under energies are single points at 500 eV. At each minimum and top the next lower total moment was tried too. So was the next higher, if the free guest and the empty sheet have that much, if moments were opposed, or if the gap for turning a spin was under 1.2 eV. Where a low-lying state had two or more unpaired electrons on separate atoms, one start with those opposed was tried as well. The values of HSE06+D3(BJ), rev-vdW-DF2, RPBE+D3(0) are single points at those structures, from r²SCAN+rVV10's lowest spin state and any of another total within 0.4 eV, and not their own minima or saddles. D3 is added by the library dftd3, with no three-body term. The periodic cell is neutral, with one guest, and the sheet free-standing, with no substrate or field. Spin is collinear, with no spin–orbit coupling. Energies are static, with no zero-point or thermal terms, except where they say so.", "search": "The learned potential PET-MAD-S 1.6 proposed the structures: it dropped the atom on up to ten spots of each face (or of one, where they're alike) and put it at 16 random places in the sheet, all within 3.5 Å of the defect's middle, and relaxed 1 way through, of which 1 had its minima relaxed in DFT. The minima and tops given here were then relaxed in r²SCAN+rVV10, with every atom free and the cell fixed, by our own optimiser. A hop's images were roughly relaxed across it, each with a spring to its proposed place, and its saddle was then converged with no spring. A saddle's order was tested only in the guest's own vibrations. The atom was also dropped into the widest channel in r²SCAN+rVV10 itself, and straight over the potential's best landing if that lay within the sheet and no other drop had reached it. The path is the lowest over all those hops, which may be joined through copies by symmetry. Hops that looked far lower than the highest weren't climbed. No path was tried on which the atom stays behind in place of one of the sheet's, or carries one away, so a lower route may exist.", "lab_check": "This kind missed its only measured barrier: r²SCAN+rVV10 gives 4.2 eV for H through flat graphene, four times the 1.0 eV that one lab infers for it (Sun et al., arXiv:1912.09220), perhaps of another process. H's binding to graphene is within 3% of a value inferred from its lifetime on graphite, and Si's bond in graphene's vacancy within 4% of its imaged length. Six of seven observed sites or moments are right. The exception is H on h-BN, which is seen on B in a thin film, and here rests unbonded. Nothing is checked for the chalcogenides, or for a barrier at a defect.", "known_errors": "The search can miss a lower path or minimum. Two random cases that were searched again, harder and from another seed, gave the same within 1 meV, which is too few to say how often. The cell's size is still untested for atoms. The other functionals are at the main one's lattice constant, so part of their spread is strain. In graphene and h-BN, RPBE gains about 0.8 eV for each Å by which the sheet's bonds lengthen in all, which can be most of a low barrier, and rev-vdW-DF2 a third of that. ", "definitions": "A minimum counts if the guest has pulled none of the sheet's atoms from its place and lies within 4.3 Å of the defect's axis, or else only where no other was found. A landing is the lowest such one that an atom dropped from that side relaxed into, which can lie within the sheet, or any lower one on the paths at over 0.5 Å from the middle on that side, if the way from there has the same top. A barrier is the path's top over that landing, so it leaves out the energy to get away again afterwards. The binding energy is the free atom's and the empty sheet's, less that of the deepest minimum that counts, which needn't lie on the path. A height is over the sheet's middle plane, as that lies about the atom. ", "empty_sheet": {"cell": "B33N33", "lattice_constant_A": 2.498, "faces_are_alike": true, "widest_straight_channel_radius_to_the_nuclei_A": 2.83, "buckling_A": 0.04, "cell_moment_muB": 0, "gap_between_the_cells_levels_at_Γ_eV": {"r²SCAN+rVV10": 3.07, "HSE06+D3(BJ)": 3.99}, "about": "It was relaxed from the lowest form that an earlier search, in our DFT code, had found from starts near the plain cut. One whose atoms have hopped to other sites could be lower.", "largest_move_as_the_opening_relaxed_A": 0.34}, "free_atom_moment_muB": {"r²SCAN+rVV10": 3.0, "HSE06+D3(BJ)": 3.0, "rev-vdW-DF2": 3.0, "RPBE+D3(0)": 3.0}, "outcome": "From above the atom relaxes as far as it does from below, so no barrier was found on the way in. What holds it back is the depth of its minimum. In r²SCAN+rVV10 the opening holds the atom 4.4 eV more tightly than the perfect sheet's face does, so getting away costs more than passing. The guest is one of the sheet's own elements, so it can fill an empty site, or change places with one of the sheet's atoms. Only its own passage was searched, and such an exchange may be far easier, so no rate is given.", "energies": {"barrier_from_above_eV": {"r²SCAN+rVV10": 0.0}, "binding_energy_eV": {"r²SCAN+rVV10": 4.63, "HSE06+D3(BJ)": 4.73, "rev-vdW-DF2": 5.12, "RPBE+D3(0)": 4.92}, "deepest_minimum_over_half_a_molecule_of_N₂_eV": {"r²SCAN+rVV10": 0.15, "HSE06+D3(BJ)": 0.14, "rev-vdW-DF2": -0.01, "RPBE+D3(0)": 0.11}, "deepest_minimum_over_an_adatom_on_the_perfect_sheet_eV": {"r²SCAN+rVV10": -4.45, "HSE06+D3(BJ)": -4.53, "rev-vdW-DF2": -4.61, "RPBE+D3(0)": -4.51}}, "agreement": {"binding_energy": "The 4 functionals span 0.49 eV (11% of r²SCAN+rVV10's value), and agree on the sign."}, "landing_from_above": {"height_A": 0.06, "nearest_neighbours_A": {"N": [1.41], "B": [1.61]}, "moment_in_the_guest's_paw_sphere_muB": 0.52, "guest_bader_charge_e": -0.71, "largest_move_of_a_sheet_atom_A": 0.47, "cell_moment_muB": {"r²SCAN+rVV10": 1.0, "HSE06+D3(BJ)": 1.0, "rev-vdW-DF2": 1.0, "RPBE+D3(0)": 1.0}, "gap_between_the_cells_levels_at_Γ_eV": {"r²SCAN+rVV10": 1.35, "HSE06+D3(BJ)": 2.39}}, "held_in_the_widest_channel": {"about": "In r²SCAN+rVV10 on the quicker settings, with the atom held at the height at which that is narrowest, and all else roughly relaxed on a spring. It needn't be a minimum or a saddle.", "over_the_free_atom_eV": -0.2}, "structures": {"about": "Cartesian positions in Å, from r²SCAN+rVV10, of the guest and then of 24 of the sheet's atoms about its way.", "cell": [[14.99, 0.0, 0.0], [-7.495, 12.982, 0.0], [0.0, 0.0, 14.0]], "empty": ["B -1.15 3.59 0.01", "N 0.00 2.83 0.00", "B 2.53 -2.79 0.01", "N 2.45 -1.42 0.00", "B 2.79 1.61 -0.01", "N 3.76 0.70 -0.01", "B 1.15 3.59 -0.01", "N 2.48 2.91 -0.02", "B 3.68 -0.80 0.00", "B -5.00 -2.89 -0.01", "N -3.75 -3.60 -0.01", "N -5.00 -1.45 -0.01", "B -5.03 1.44 0.01", "N -3.76 0.70 0.01", "B -1.27 -5.08 0.00", "B -2.53 -2.79 -0.01", "N -1.28 -3.61 0.00", "B -3.68 -0.80 0.00", "N -2.45 -1.42 0.00", "B -2.79 1.61 0.01", "N -2.48 2.91 0.02", "B 1.27 -5.08 0.01", "B 0.00 -3.22 0.00", "N 1.28 -3.61 0.01"], "landing_from_above": ["N -0.94 -1.36 0.04", "B -1.17 3.63 0.05", "N -0.04 2.83 0.04", "B 2.42 -2.72 0.04", "N 2.47 -1.34 0.04", "B 2.80 1.56 0.03", "N 3.83 0.70 0.05", "B 1.13 3.56 0.00", "N 2.47 2.86 -0.01", "B 3.72 -0.78 0.05", "B -4.99 -2.92 -0.05", "N -3.79 -3.69 -0.10", "N -4.88 -1.47 0.00", "B -4.95 1.43 0.04", "N -3.62 0.67 0.05", "B -1.28 -5.13 -0.09", "B -2.55 -3.04 -0.08", "N -1.32 -3.72 -0.10", "B -3.56 -0.81 0.01", "N -2.33 -1.62 -0.01", "B -2.69 1.64 0.06", "N -2.49 2.96 0.08", "B 1.18 -4.94 0.00", "B -0.23 -2.81 -0.01", "N 1.10 -3.46 0.02"]}, "run_times": ["r²SCAN+rVV10 relaxations of the perfect sheet's unit in VASP, at eight lattice constants (2 atoms): 412 s on 8 vCPUs (AMD EPYC).", "r²SCAN+rVV10 relaxation in VASP, with any trials of other spin states, 5 runs (66 to 67 atoms): 265 to 3,941 s each on 16 vCPUs (AMD EPYC, Intel Xeon).", "a search for resting places and paths, by the learned potential PET-MAD-S 1.6 (67 atoms): 183 s on 8 vCPUs (AMD EPYC).", "r²SCAN+rVV10 relaxation of one image across its path, in VASP (67 atoms): 2,627 s on 16 vCPUs (AMD EPYC).", "single points in VASP, with any trials of other spin states, by r²SCAN+rVV10, rev-vdW-DF2, RPBE+D3(0), 2 runs (66 to 67 atoms): 318 to 3,490 s each on 16 vCPUs (AMD EPYC).", "single points in VASP, with any trials of other spin states, by r²SCAN+rVV10, HSE06+D3(BJ), 2 runs (66 to 67 atoms): 287 to 1,187 s each on 32 vCPUs (AMD EPYC, Intel Xeon).", "single points in VASP, with any trials of other spin states, by r²SCAN+rVV10, rev-vdW-DF2, RPBE+D3(0), 2 runs (1 to 2 atoms): 128 to 479 s each on 8 vCPUs (AMD EPYC).", "single points in VASP, with any trials of other spin states, by r²SCAN+rVV10, HSE06+D3(BJ), 2 runs (1 to 2 atoms): 149 to 303 s each on 8 vCPUs (AMD EPYC).", "single points in VASP, with any trials of other spin states, by r²SCAN+rVV10 (1 atoms): 145 s on 8 vCPUs (AMD EPYC).", "r²SCAN+rVV10 relaxation in VASP, with any trials of other spin states (2 atoms): 235 s on 8 vCPUs (AMD EPYC)."]}